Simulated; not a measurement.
{"formula": "Y6NiSe3S2", "space_group": "C2/m", "property": "orbital make-up of the electronic states", "method": {"name": "r²SCAN, with Löwdin's projections of the states", "program": "our DFT code", "known_error": "In our tests on 61 crystals, our DFT code and VASP agreed within 0.05 eV on a centre and 1 point on a share nine times in ten, but another choice of orbitals often changes a share by 10 to 60% of itself, and typically moves a centre by 0.1 eV, or by 0.3 for an early metal's d and 0.7 for a metal's p."}, "notes": ["Our DFT code projects the states on free atoms' orbitals, made orthogonal by Löwdin's method, and our own script averages over energy, so counts and shares are approximate.", "A shell's centre is the mean energy of the middle 80% of its filled states, over all its element's atoms, and its marks are the means around their 10% and 90% points. Its count includes its share of the bonds, so a formally empty shell has one too.", "Energies are from the Fermi level, and states are counted down to −12 eV, or −17 for Y 4d, Se 4p and S 3p. A shell may have gaps between its marks, so its centre is a mean and needn't be a level. Weight in a distant band can pull a mark far out, and the centre too.", "Densities of states are of both spins, and are converged to about 5%, except beside narrow peaks and in dips. Those at the Fermi level are averaged over about 0.1 eV, so beside a steep edge they take in its tail.", "The rest of the states lies in shells that aren't named, such as most elements' outer s, or in no orbital, as between the atoms. Most metals' empty p shells aren't projected on, so their neighbours' counts and shares take in part of that weight.", "The d shell of Y is wide enough to take in part of the neighbours' states, so its weight in the filled states and at the Fermi level can be too high.", "These states are calculated without spin–orbit coupling, which would split Se 4p."], "values": {"filled_shells": {"Y 4d": {"electrons_per_atom": 2.1, "centre_eV": null, "lower_mark_eV": null, "upper_mark_eV": -0.3}, "Ni 3d": {"electrons_per_atom": 8.8, "centre_eV": -2.13, "lower_mark_eV": -2.3, "upper_mark_eV": -1.9}, "Se 4p": {"electrons_per_atom": 4.7, "centre_eV": -4.62, "lower_mark_eV": -5.8, "upper_mark_eV": -3.6}, "S 3p": {"electrons_per_atom": 4.7, "centre_eV": -5.09, "lower_mark_eV": -6.0, "upper_mark_eV": -4.1}}, "states_at_the_fermi_level_per_eV_per_atom": 0.29, "mean_states_per_eV_per_atom_in_ranges_from_the_fermi_level": {"−1.5 to 0 eV": 0.33, "−0.3 to 0 eV": 0.45, "0 to 0.3 eV": 0.31, "0 to 1.5 eV": 0.43}, "shares_at_the_fermi_level_percent": {"Y 4d": 74, "Se 4p": 5, "Ni 3d": 5, "S 3p": 2, "the rest": 14}, "states_at_the_fermi_level_per_eV_per_atom_of_its_element": {"Y 4d": 0.43, "Ni 3d": 0.16, "Se 4p": 0.064, "S 3p": 0.036}}, "structure": {"cell": {"a": 6.948, "b": 12.026, "c": 7.012, "beta": 109.49}, "sites": [["Y", "4i", 0.2424, 0, 0.769], ["Y", "8j", 0.2337, 0.1589, 0.2276], ["Ni", "2a", 0, 0, 0], ["Se", "2d", 0, 0.5, 0.5], ["Se", "4h", 0, 0.1741, 0.5], ["S", "4g", 0, 0.3341, 0]], "relaxed_in": "r²SCAN", "starting_structure": "a calculated one from the Alexandria database"}, "ground_state": {"method": "r²SCAN", "program": "our DFT code", "energy_above_hull_meV_per_atom": 0, "magnetic_order": "none"}, "notes_on_the_results": {"notes": ["Part of Y 4d lies far down, among the s bands, which pull its lower mark down to −9.3 eV, and can pull its centre too, which comes out at −3.03 eV, so neither is given as a value.", "Within 1.5 eV of the Fermi level the density of states, per eV and atom and averaged over about 0.1 eV, is highest (0.91) at −0.40 eV. It stays above half of that from −0.72 to −0.18 eV. Unaveraged, it is under 0.002, as in a gap or a very light band, from about −1.98 to −0.93 eV."]}, "run_times": {"this_property": ["Our DFT code, r²SCAN single point with density of states (12 atoms, 6×6×6 k-mesh, 1,440-point k-mesh for the density of states): 66 s on 16 vCPUs (AMD EPYC)."]}}